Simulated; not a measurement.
{"formula": "PbMn3(CO3)4", "space_group": "R32", "property": "effective masses", "method": {"name": "r²SCAN+U without spin–orbit coupling or phonons, as the bare bands' conductivity masses, averaged over each edge's carriers at 300 K", "program": "The DFT code and BoltzTraP2 26.3.1"}, "notes": ["A carrier's mass is the harmonic mean over directions.", "The distance to the next band is the least at one k-point, among the states within 0.1 eV of the edge.", "The masses are averaged over magnetic domains.", "Spin–orbit coupling on its heavy atoms can change the masses markedly.", "The moments are held in their order, which a real crystal may have lost at 300 K. Another order, even of nearly the same energy, can halve or double a heavy mass.", "These masses can depend strongly on the U, and with the same U two codes differed by a quarter in one of our tests. Real carriers in such a crystal may hop as small polarons, which are left out.", "The remaining notes are on the crystal's structure and ground state.", "In our tests on oxides of divalent Mn or Ni, the gap in r²SCAN with a U was mostly too narrow, by up to 1.8 eV.", "With spin–orbit coupling a gap in r²SCAN+U is usually too narrow, so it needn't be nearer the real one than the gap without.", "r²SCAN+U can choose the wrong magnetic order, or give one to a crystal that really has none."], "caution": "Some of these results are doubtful; see the notes after them.", "values": {"electron_mass_mₑ": 3.4, "electron_masses_by_direction_mₑ": {"in the ab plane": 2.9, "along c": 5.4}, "electron_density_of_states_mass_mₑ": 4.4, "effective_density_of_conduction_states_at_300_K_per_cm3": 2.3e+20, "distance_to_the_next_conduction_band_of_its_spin_eV": 0.0, "hole_mass_mₑ": 4.9, "hole_masses_by_direction_mₑ": {"in the ab plane": 5.9, "along c": 3.7}, "hole_density_of_states_mass_mₑ": 5.6, "effective_density_of_valence_states_at_300_K_per_cm3": 3.3e+20, "distance_to_the_next_valence_band_of_its_spin_eV": 0.03}, "structure": {"cell": {"a": 9.841, "c": 8.22}, "sites": [["Pb", "3a", 0, 0, 0], ["Mn", "9d", 0.5401, 0, 0], ["C", "3b", 0, 0, 0.5], ["C", "9e", 0.4579, 0, 0.5], ["O", "9e", 0.5891, 0, 0.5], ["O", "9e", 0.869, 0, 0.5], ["O", "18f", 0.0042, 0.2079, 0.1853]], "relaxed_in": "r²SCAN+U (U = 1.7 eV on Mn)", "starting_structure": "a calculated one from the Alexandria database"}, "ground_state": {"method": "r²SCAN+U", "program": "dft", "energy_above_hull_meV_per_atom": 16, "magnetic_order": "antiferromagnetic"}, "notes_on_the_results": {"notes": ["The magnetic cell is twice as large as the crystal's primitive cell. That folds the bands, so the next band can be the same one, brought from another wavevector.", "The remaining notes are on the crystal's structure and ground state.", "The ground state's band edges weren't searched for again with spin–orbit coupling, so its gap with that may be too wide."], "on_the_method": {"known_error": "We have no test on magnets or on bands as narrow as its electrons' and holes', whose masses depend strongly on the functional and the U, and whose real carriers often hop as small polarons."}}, "run_times": {"this_property": ["r²SCAN+U single point with band energies, 6 runs (40 atoms, 88 k-points, spin-polarised): from 46 s (bands at 1 k-point) to 8.6 min (bands at 320 k-points) on 16 vCPUs, summing to 23 min.", "BoltzTraP2, band interpolation and Boltzmann transport (40 atoms, 22 bands, 414 irreducible k-points): 5 s on 4 vCPUs (AMD EPYC).", "Together these used 6.2 vCPU-hours."]}}